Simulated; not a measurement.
{"formula": "Ba2YTi3O8", "space_group": "P4/mmm", "property": "plasma frequency and Fermi velocity", "method": {"name": "r²SCAN+U (U = 1.4 eV on Ti)", "program": "The DFT code and BoltzTraP2 26.3.1", "known_error": "In our tests on 28 metals, its plasma frequencies missed the measured ones by 13% in the median and were mostly too high, most of all in the magnets Fe and FeSn, at 1.7 and 2.6 times the measured."}, "notes": ["BoltzTraP2 interpolated the bands from 180 irreducible k-points. The sums over the Fermi surface are at 300 K, without spin–orbit coupling. The plasma frequency is Drude's, unscreened. All electrons are taken to have one mean free path λ, which isn't calculated. Correlations that make electrons heavier are left out.", "These figures depend on the U, and this method can leave a real Mott insulator metallic.", "These are the figures of the magnetic order that is given, and can change much with that order.", "The remaining notes are on the crystal's structure and ground state.", "r²SCAN+U can choose the wrong magnetic order, or give one to a crystal that really has none.", "A U can give moments to a compound with one d electron that really has none, as it does the metal SrVO₃, and VO₂, whose ions really pair."], "caution": "The crystal's structure or ground state is in some doubt; see the notes after the results.", "values": {"plasma_frequency_eV": 1.88, "rms_fermi_velocity_1e5_m_per_s": 2.84, "resistivity_times_mean_free_path_1e-16_ohm_m2": 41.9, "lowest_plasma_frequency_eV": 0.56, "highest_plasma_frequency_eV": 2.27, "resistivity_times_mean_free_path_along_best_axis_1e-16_ohm_m2": 29.4, "resistivity_times_mean_free_path_along_worst_axis_1e-16_ohm_m2": 272}, "structure": {"cell": {"a": 3.964, "c": 11.554}, "sites": [["Ba", "2g", 0, 0, 0.3306], ["Y", "1a", 0, 0, 0], ["Ti", "1d", 0.5, 0.5, 0.5], ["Ti", "2h", 0.5, 0.5, 0.1478], ["O", "2e", 0, 0.5, 0.5], ["O", "2h", 0.5, 0.5, 0.3161], ["O", "4i", 0, 0.5, 0.127]], "relaxed_in": "r²SCAN+U (U = 1.4 eV on Ti)", "starting_structure": "a calculated one from the Materials Project"}, "ground_state": {"method": "r²SCAN+U", "program": "dft", "energy_above_hull_meV_per_atom": 39, "magnetic_order": "antiferromagnetic", "kind_of_order_is_decided_in_this_method": false}, "notes_on_the_results": {"notes": ["The plasma frequency is 2.27 eV in the ab plane and 0.56 along c, with a root mean square of 1.88. On their own k-mesh, these sums have 0.22 states per eV and atom at the Fermi level.", "The resistivity times λ is 29.4 × 10⁻¹⁶ Ω m² in the ab plane and 272 along c, with a harmonic mean of 41.9.", "The remaining notes are on the crystal's structure and ground state.", "The lowest calculated mixture of competing phases rests on the fitted energy of Ti, with which that metal's compounds are usually off by 0.1 eV for each of its atoms, and seldom by over 0.3. Alloys and other metal-rich compounds of Ti are left out in r²SCAN+U, and one of them might lower the mixture.", "The magnetic order is undecided, since the lowest states are too close to rank with confidence.", "The crystal comes out as a metal with its U, which suits insulators: a U favours moments, and an order of charges or orbitals that would open a gap can be missed."]}, "run_times": {"this_property": ["r²SCAN+U single point with band energies, 5 runs (28 atoms, 324 k-points, spin-polarised): from 43 s (bands at 36 k-points) to 2.4 min (bands at 320 k-points) on 16 vCPUs (AMD EPYC), summing to 7.2 min.", "BoltzTraP2, band interpolation and Boltzmann transport, 3 runs (28 atoms, 26 bands): from 5 s (36 irreducible k-points) to 6 s (77 irreducible k-points) on 4 vCPUs (AMD EPYC), summing to 16 s.", "Together these used 1.9 vCPU-hours."]}}